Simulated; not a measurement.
{"formula": "Sb2P4O13", "space_group": "C2/c", "property": "relaxed structure and formation energy", "method": {"name": "r²SCAN+rVV10", "program": "dft", "known_error": "On layered crystals in our tests, it missed measured formation enthalpies by 0.08 eV per atom and volumes by 1.9% on average. Its competing phases and elements may have used any of our builds. Put on one zero, their energies agreed within 0.13 meV per atom in nine of ten, but about one magnetic run in fifty ended in another state."}, "notes": ["A learned potential took the relaxation's first steps, and DFT finished it. No distortion of lower symmetry was looked for, except any that an order of spins or orbitals brings, so the crystal may be unstable against one.", "The values with spin–orbit coupling rest on a further run, with no atom moved. All the others leave it out.", "The hull is built from a list of measured and predicted phases of these elements, in the same method. Most of those were relaxed by a learned potential and then loosely by DFT, which in a few left the potential's cell as it was.", "A label such as P1 counts that element's sites, in the structure's order.", "The formation energy is relative to rhombohedral Sb, black P (measured enthalpies usually start from red P or else from white P, which lies higher) and O₂ molecules.", "Our list of phases has no other structure of this formula, so none was compared.", "The gap in r²SCAN+rVV10 is typically 20 to 30% too narrow, by our tests."], "structure": {"cell": {"a": 11.96, "b": 6.713, "c": 13.45, "beta": 107.49}, "sites": [["Sb", "8f", 0.2016, 0.0108, 0.0728], ["P", "8f", 0.0136, 0.3759, 0.3621], ["P", "8f", 0.2266, 0.4905, 0.6612], ["O", "4e", 0, 0.2812, 0.25], ["O", "8f", 0.0042, 0.2162, 0.4343], ["O", "8f", 0.0929, 0.4712, 0.6601], ["O", "8f", 0.118, 0.484, 0.8893], ["O", "8f", 0.2009, -0.0037, 0.7241], ["O", "8f", 0.2442, 0.3245, 0.1034], ["O", "8f", 0.2513, 0.3088, 0.6053]], "relaxed_in": "r²SCAN+rVV10", "before_relaxation": {"source": "a guess, made by putting other elements into another crystal's structure, and relaxing or resizing it with learned potentials", "space_group": "C2/c", "cell": {"a": 12.1, "b": 6.798, "c": 13.536, "beta": 106.44}, "sites": [["Sb", "8f", 0.2052, 0.0023, 0.0776], ["P", "8f", 0.0146, 0.3656, 0.3614], ["P", "8f", 0.2219, 0.4984, 0.658], ["O", "4e", 0, 0.2721, 0.25], ["O", "8f", 0.0069, 0.2067, 0.4329], ["O", "8f", 0.0894, 0.4829, 0.657], ["O", "8f", 0.1176, 0.4962, 0.8855], ["O", "8f", 0.2079, 0.0016, 0.7287], ["O", "8f", 0.2418, 0.3192, 0.1015], ["O", "8f", 0.2453, 0.3171, 0.6028]]}}, "values": {"formation_energy_eV_per_atom": -2.127, "energy_above_hull_meV_per_atom": 0, "cohesive_energy_eV_per_atom": 5.12, "band_gap_eV": 5.09, "gap_is_direct": false, "least_direct_gap_eV": 5.12, "density_g_per_cm3": 3.71, "volume_Å3_per_atom": 13.55, "magnetic_order": "none", "formation_energy_with_spin_orbit_eV_per_atom": -2.122, "band_gap_with_spin_orbit_eV": 5.01, "least_direct_gap_with_spin_orbit_eV": 5.03, "dimensions_of_bonding": 2, "is_polar": false, "nearest_neighbours_Å": {"P–O": 1.47, "Sb–O": 2.04}, "neighbours": {"Sb": "6 O (4 at 2.04 to 2.23 and 2 at 2.80 to 2.86 Å) [2 more O at 2.95 Å]", "P1 and P2": "4 O at 1.47 to 1.60 Å", "O1 and O3": "2 P at 1.59 to 1.60 Å (133 to 134° apart)", "O2": "1 P at 1.47 Å and 1 Sb at 2.80 Å (P–O–Sb 125°)", "O4, O5 and O7": "1 P at 1.51 to 1.53 Å and 1 Sb at 2.04 to 2.23 Å (P–O–Sb 141 to 147°)", "O6": "1 P at 1.51 Å and 2 Sb at 2.18 and 2.86 Å"}, "lowest_mixture_of_other_formulas": [{"formula": "SbP5O14", "space_group": "Pnma", "share_of_atoms": 0.526, "formation_energy_eV_per_atom": -2.147, "structure_is_by_analogy": true}, {"formula": "SbPO4", "space_group": "P2_1/m", "share_of_atoms": 0.474, "formation_energy_eV_per_atom": -2.068, "structure_is_from": "the Materials Project"}], "energy_above_that_mixture_meV_per_atom": -18}, "notes_on_the_results": {"notes": ["Through its 6 O, Sb shares an edge with 1 Sb, and corners with 6 P. Through its 4 O, P1 shares corners with 2 Sb and 2 P (P–O–P 133 to 134°). Through its 4 O, P2 shares corners with 4 Sb and 1 P (P–O–P 134°).", "The strongest bonds, judged by their lengths, form layers, and the shortest contact between those is Sb–O at 2.86 Å.", "The relaxed crystal is itself among the listed phases, one built by analogy with a form of Bi₂P₄O₁₃.", "No moments survive from a start with parallel spins.", "The band gap is indirect, from a point near k = (0, 0.4, 0.01) to a point near k = (0, 0.59, 0). At their nearest, the two edges' k-points lie 0.18 Å⁻¹ apart. The least direct gap lies at a point near k = (0, 0.57, 0.01). Here k is in the reciprocal axes of the conventional cell."]}, "run_times": {"relaxation_and_ground_state": ["The learned potential PET-MAD, first guess at the structure, which DFT may not use (38 atoms): 23 s on 4 vCPUs (AMD EPYC).", "r²SCAN+rVV10 single point (38 atoms, 24 k-points, spin-polarised): 22 s on 16 vCPUs (AMD EPYC).", "r²SCAN+rVV10 single point (38 atoms, 15 k-points): 17 s on 4 vCPUs (AMD EPYC).", "r²SCAN+rVV10 relaxation, 2 runs (38 atoms): 23 s (72 k-points, 2 steps) and 26 s (24 k-points, 10 steps) on 16 vCPUs (AMD EPYC).", "r²SCAN+rVV10 single point with band energies, 4 runs (38 atoms, 24 k-points): from 15 s (bands at 15 k-points) to 23 s (bands at 60 k-points) on 16 vCPUs (AMD EPYC), summing to 78 s.", "r²SCAN+rVV10+SOC single point with band energies (38 atoms, 15 k-points, bands at 13 k-points): 27 s on 16 vCPUs (AMD EPYC).", "Together these used 50 vCPU-minutes."]}}